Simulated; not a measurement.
{"formula": "ScFeGa2", "space_group": "Pnma", "property": "plasma frequency and Fermi velocity", "method": {"name": "r²SCAN", "program": "The DFT code and BoltzTraP2 26.3.1", "known_error": "In our tests on 28 metals, its plasma frequencies missed the measured ones by 13% in the median and were mostly too high, most of all in the magnets Fe and FeSn, at 1.7 and 2.6 times the measured."}, "notes": ["BoltzTraP2 interpolated the bands from 961 irreducible k-points. The sums over the Fermi surface are at 300 K, without spin–orbit coupling. The plasma frequency is Drude's, unscreened. All electrons are taken to have one mean free path λ, which isn't calculated. Correlations that make electrons heavier are left out.", "These are the figures of the magnetic order that is given, and can change much with that order.", "The remaining notes are on the crystal's structure and ground state.", "r²SCAN puts the magnetic metals Cr, Fe and Co too low in energy beside many of their compounds, so one that has been made can seem unstable, most of all where that element is among its competing phases.", "r²SCAN can give a metal moments that are too large, or that the real one lacks, and can choose the wrong order."], "structure": {"cell": {"a": 6.726, "b": 3.988, "c": 9.607}, "sites": [["Sc", "4c", 0.2175, 0.25, 0.1763], ["Fe", "4c", 0.4502, 0.25, 0.921], ["Ga", "4c", 0.0788, 0.25, 0.8325], ["Ga", "4c", 0.2838, 0.25, 0.4679]], "relaxed_in": "r²SCAN", "starting_structure": "a calculated one from the Alexandria database"}, "values": {"plasma_frequency_eV": 3.28, "rms_fermi_velocity_1e5_m_per_s": 3.99, "resistivity_times_mean_free_path_1e-16_ohm_m2": 19.4, "lowest_plasma_frequency_eV": 2.55, "highest_plasma_frequency_eV": 3.88, "resistivity_times_mean_free_path_along_best_axis_1e-16_ohm_m2": 13.9, "resistivity_times_mean_free_path_along_worst_axis_1e-16_ohm_m2": 31.9, "spin_polarisation_of_current_percent": 14}, "ground_state": {"method": "r²SCAN", "program": "dft", "energy_above_hull_meV_per_atom": 49, "magnetic_order": "ferromagnetic"}, "notes_on_the_results": {"notes": ["The plasma frequency is 3.88 eV along b, 3.27 along a and 2.55 along c, with a root mean square of 3.28.", "The resistivity times λ is 13.9 × 10⁻¹⁶ Ω m² along b, 19.4 along a and 31.9 along c, with a harmonic mean of 19.4.", "The mean plasma frequency is 2.47 eV for the majority spin and 2.15 eV for the minority spin, which add in squares. In these sums the two spins have 0.14 and 0.27 states per eV and atom, with root-mean-square velocities of 5.11 and 3.25 × 10⁵ m/s. With one relaxation time, the current's spin polarisation is 14%, in favour of the majority spin."]}, "run_times": {"this_property": ["r²SCAN single point with band energies, 8 runs (16 atoms, 360 k-points, spin-polarised): from 32 s (bands at 66 k-points) to 62 s (bands at 352 k-points) on 16 vCPUs (AMD EPYC), summing to 6.9 min.", "BoltzTraP2, band interpolation and Boltzmann transport, 4 runs (16 atoms, 14 bands): from 5 s (66 irreducible k-points) to 11 s (961 irreducible k-points) on 4 vCPUs (AMD EPYC), summing to 28 s.", "Together these used 1.9 vCPU-hours."]}}